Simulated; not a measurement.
{"formula": "YSc2In3Se6", "space_group": "C2/m", "property": "point defect", "of": {"defect": "Mg on Sc's site"}, "method": {"name": "r²SCAN+rVV10 supercell at one k-point, searched from several starting structures in PBEsol, corrected for its size, and set against HSE06's band edges", "program": "VASP 6.6.1, with our DFT code for the band edges and the permittivity, and pydefect 0.10.1 for the correction", "known_error": "Twenty-four acceptors' levels were 0.26 eV from measured ones on average, and mostly too deep; formation energies were 0.5 eV off for Schottky and Frenkel pairs, nearly all in halides, and a like calculation of neutral oxygen vacancies was 0.8 eV off."}, "notes": ["Charges from +1 to −1 were calculated, in a supercell of 48 atoms whose images lie 11.2 Å apart. There, at one mean-value k-point, away from Γ, VASP relaxed eight defect structures with PBEsol, and then, with r²SCAN+rVV10, the best at each charge that the defect held. A relaxation stops, often at its first step in the second functional, once it is predicted to gain under 4 meV more in the first or 8 meV in the second, and that gain is counted. One that runs out of steps may have up to 50 meV left. The size correction (after Kumagai and Oba) uses a static permittivity of 30 to 54 by axis.", "Only the nearest neighbours are listed, so longer bonds may be left out."], "caution": "Some of these results are doubtful; see the notes after them.", "structure": {"cell": {"a": 6.879, "b": 11.895, "c": 7.959, "beta": 106.67}, "sites": [["Y", "2a", 0, 0, 0], ["Sc", "4g", 0, 0.3332, 0], ["In", "2d", 0, 0.5, 0.5], ["In", "4h", 0, 0.1625, 0.5], ["Se", "4i", 0.2799, 0, 0.7994], ["Se", "8j", 0.2414, 0.1733, 0.2053]], "relaxed_in": "r²SCAN+rVV10", "starting_structure": "a calculated one from the Alexandria database"}, "values": {"host_band_gap_eV": 0.73, "stable_charges": [0, -1], "transition_levels": [{"charges": "0/-1", "above_valence_band_eV": 0.0, "below_conduction_band_eV": 0.73, "kind": "shallow acceptor"}], "formation_energy_with_fermi_level_at_valence_band_top_eV": {"0": 0.16, "-1": 0.16}, "formation_energy_with_fermi_level_in_mid_gap_eV": -0.2, "growth_for_these_energies": {"favours_the_defect": "most", "chemical_potentials_from_elements_at_0_K_eV": {"Mg": -1.64, "Sc": -2.98}, "in_equilibrium_with": ["the phases into which the crystal would decompose, in its place", "elemental In", "solid InSe from the Materials Project", "solid Sc₂Se₃ from the Materials Project", "solid MgSe from the Materials Project"]}}, "ground_state": {"method": "r²SCAN+rVV10", "program": "our DFT code", "energy_above_hull_meV_per_atom": 40, "magnetic_order": "none"}, "notes_on_the_results": {"notes": ["Aligned by the mean electrostatic potential, HSE06's valence-band top lies 0.09 eV below r²SCAN+rVV10's, and its conduction-band bottom 0.18 eV above r²SCAN+rVV10's, whose gap is 0.46 eV with the supercell's settings. Unless it is said below, a deep level stays put while those edges move, so its depth changes by that edge's shift.", "The level (0/−1) is shallow: no deeper state of its hole was found by a search that began in PBEsol, and a hydrogen-like model with a calculated band mass of 0.22 free-electron masses binds it by under 0.01 eV.", "At a charge of −1, it has 6 Se at 2.75 to 2.78 Å, where Sc had 6 Se at 2.73 Å.", "These energies put the crystal 40 meV per atom above its competing phases of other formulas, so it is taken as level with them, which narrows the chemical potentials' range or fixes them.", "With the Fermi level less than 0.57 eV below the conduction-band bottom its energy is below zero, so it would form until it had pushed the Fermi level back.", "The remaining notes are on the crystal's structure and ground state.", "In r²SCAN+rVV10, a gap as narrow as this crystal's is often half the real one, or less."]}, "run_times": {"this_property": ["Our DFT code, r²SCAN single point (12 atoms, 30 k-points): 13 s on 4 vCPUs (AMD EPYC).", "Our DFT code, r²SCAN single point (12 atoms, 160 k-points): 11 s on 16 vCPUs (AMD EPYC).", "Our DFT code, r²SCAN single point with band energies, 2 runs (12 atoms, 84 k-points): 10 s (bands at 36 k-points) and 17 s (bands at 135 k-points) on 16 vCPUs (AMD EPYC).", "Our DFT code, HSE06 single point with band energies (12 atoms, 48 k-points, bands at 4 k-points): 3.6 min on 16 vCPUs (AMD EPYC).", "Our DFT code, r²SCAN single point with band energies (12 atoms, 63 k-points, bands at 4 k-points): 14 s on 4 vCPUs (AMD EPYC).", "Our DFT code, r²SCAN DFPT Γ-point phonons, permittivity and Born charges with their ground state (12 atoms, 84 k-points, 525-point k-mesh for the density and further k-points of its own for the field's response): 5.2 min on 16 vCPUs (AMD EPYC).", "pydefect, finite-size charge corrections, 7 runs: 2 to 3 s each on 4 vCPUs (Intel Xeon), summing to 15 s.", "Its runs, timed or not, include those on the perfect crystal, and any on an element, but not those behind its hull of competing phases."]}}